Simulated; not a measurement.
{"formula": "SbO(PO4)", "space_group": "C2/c", "property": "surface energy and band edges", "of": {"face": "(1 1 -1)", "termination": "half a plane of Sb, with O at 0.76 Å beneath it as cut"}, "method": {"name": "r²SCAN on a slab, with HSE06 for the band edges that are marked so", "program": "dft", "known_error": "In our tests on ten faces, ionisation energies were on average 0.4 eV off in HSE06 and 0.8 in r²SCAN, and up to 1.1 and 1.7 too low (MgO), and seven faces' affinities 0.3 and 0.4 eV off on average, and up to 0.9 and 1.2; the surface energy is untested."}, "notes": ["The band edges are the crystal's own, and leave out the face's states in the gap.", "The cut leaves half of one plane on each side, and a face that ends in a whole plane can have very different values.", "The cut breaks 8.2 Sb–O (1.91 to 2.00 Å) bonds per nm², for the two new faces together.", "The slab is bare and stoichiometric. A learned potential (PET-OMat) chose its cut and starting positions, from which r²SCAN relaxed it, with its middle held. A reconstruction may have been missed.", "The values leave out spin–orbit coupling.", "The remaining notes are on the crystal's structure and ground state.", "The gap in r²SCAN is typically 20 to 30% too narrow, by our tests."], "caution": "Some of these results are doubtful; see the notes after them.", "structure": {"cell": {"a": 6.794, "b": 8.089, "c": 7.06, "beta": 115.98}, "sites": [["Sb", "4a", 0, 0, 0], ["P", "4e", 0, 0.3323, 0.25], ["O", "4e", 0, 0.9097, 0.25], ["O", "8f", 0.0903, 0.2234, 0.1271], ["O", "8f", 0.1837, 0.4425, 0.4033]], "relaxed_in": "r²SCAN", "starting_structure": "a measured one from the Crystallography Open Database", "slab": {"atoms": 140, "thickness_A": 23.8, "surface_cell": {"a": 7.35, "b": 10.56, "gamma": 108.9}}}, "values": {"surface_energy_J_per_m2": 1.12, "ionisation_energy_eV": 7.72, "electron_affinity_eV": 4.02, "ionisation_energy_hse06_eV": 8.59, "electron_affinity_hse06_eV": 3.75, "gap_at_face_eV": 2.21, "filled_surface_states_above_valence_top_eV": 1.48, "tensile_surface_stress_averaged_over_directions_N_per_m": -0.2, "outer_atoms_move_out_from_slab_middle_A": {"Sb": -0.03}}, "ground_state": {"method": "r²SCAN", "program": "dft", "energy_above_hull_meV_per_atom": 0, "magnetic_order": "none"}, "notes_on_the_results": {"notes": ["Relaxing forms new O–O bonds of 1.46 Å.", "It moves O atoms by up to 1.1 Å, so the values are of a face that has rearranged, and may no longer end as it was cut.", "Another cut of this face, which the learned potential puts about as low or lower, wasn't calculated to the end or failed a check.", "The remaining notes are on the crystal's structure and ground state.", "Learned potentials relaxed some other structures of this formula and put them higher, and DFT didn't calculate them, so one may still be lower."]}, "run_times": {"this_property": ["The learned potential PET-OMat, first guess at the structure, which DFT may not use (14 atoms): 8 s on 4 vCPUs (Intel Xeon).", "The learned potential PET-OMat, screening and relaxations of candidate slabs, 3 runs (at most 128 atoms): from 2.6 min (1 face) to 12 min (13 faces) on 16 vCPUs (AMD EPYC), summing to 18 min.", "r²SCAN relaxation in a fixed cell, 6 runs (cell with vacuum): from 32 s (42 atoms, 12 k-points, 7 steps) to 2.4 min (140 atoms, 6 k-points, 8 steps) on 16 vCPUs (Intel Xeon), summing to 8.5 min.", "r²SCAN single point, 13 runs: from 13 s (56 atoms, 4 k-points, cell with vacuum) to 5.6 min (70 atoms, 88 k-points, cell with vacuum) on 16 vCPUs, summing to 12 min.", "r²SCAN single point, 3 runs: from 19 s (14 atoms, 60 k-points) to 23 s (14 atoms, 72 k-points) on 4 vCPUs (Intel Xeon), summing to 64 s.", "r²SCAN single point with band energies, 3 runs (cell with vacuum): from 71 s (70 atoms, 12 k-points, bands at 29 k-points) to 2.6 min (140 atoms, 6 k-points, bands at 17 k-points) on 16 vCPUs (Intel Xeon), summing to 6.2 min.", "r²SCAN single point with band energies (14 atoms, 45 k-points, bands at 1 k-point): 10 s on 4 vCPUs (Intel Xeon).", "HSE06 single point with band energies (14 atoms, 45 k-points, bands at 2 k-points): 16 s on 16 vCPUs (Intel Xeon).", "HSE06 single point, 3 runs (cell with vacuum): from 46 s (42 atoms, 6 k-points) to 3.5 min (84 atoms, 4 k-points) on 16 vCPUs (Intel Xeon), summing to 5.4 min.", "Together these used 13 vCPU-hours.", "These runs were for 4 cuts of its faces together."]}}